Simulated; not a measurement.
{"formula": "YScO2S", "space_group": "P4mm", "property": "surface energy and band edges", "of": {"face": "(1 0 0)", "termination": "half a plane of YO, with ScOS at 1.91 Å beneath it as cut"}, "method": {"name": "r²SCAN on a slab, with HSE06 for the band edges that are marked so", "program": "dft", "known_error": "In our tests on ten faces, ionisation energies were on average 0.4 eV off in HSE06 and 0.8 in r²SCAN, and up to 1.1 and 1.7 too low (MgO), and seven faces' affinities 0.3 and 0.4 eV off on average, and up to 0.9 and 1.2; the surface energy is untested."}, "notes": ["The band edges are the crystal's own, and leave out the face's states in the gap.", "The cut leaves half of one plane on each side, and a face that ends in a whole plane can have very different values.", "The cut breaks 9.0 Y–S (3.02 Å), 4.5 Sc–O (2.05 Å) and 4.5 Y–O (2.29 Å) bonds per nm², for the two new faces together.", "The slab is bare and stoichiometric. A learned potential (PET-OMat) chose its cut and starting positions, from which r²SCAN relaxed it, with its middle held. A reconstruction may have been missed.", "The remaining notes are on the crystal's structure and ground state.", "The gap in r²SCAN is typically 20 to 30% too narrow, by our tests."], "structure": {"cell": {"a": 3.82, "c": 5.832}, "sites": [["Y", "1a", 0, 0, 0], ["Sc", "1b", 0.5, 0.5, 0.3408], ["O", "2c", 0.5, 0, 0.2156], ["S", "1b", 0.5, 0.5, 0.7695]], "relaxed_in": "r²SCAN", "starting_structure": "a calculated one from the Open Quantum Materials Database", "slab": {"atoms": 60, "thickness_A": 22.9, "surface_cell": {"a": 3.82, "b": 11.66, "gamma": 90.0}}}, "values": {"surface_energy_J_per_m2": 1.22, "ionisation_energy_eV": 4.53, "electron_affinity_eV": 0.92, "ionisation_energy_hse06_eV": 4.9, "electron_affinity_hse06_eV": 0.5, "gap_at_face_eV": 2.4, "filled_surface_states_above_valence_top_eV": 0.6, "empty_surface_states_below_conduction_bottom_eV": 0.61, "tensile_surface_stress_averaged_over_directions_N_per_m": 0.5, "outer_atoms_move_out_from_slab_middle_A": {"Y": -0.3, "O": -0.02}}, "ground_state": {"method": "r²SCAN", "program": "dft", "energy_above_hull_meV_per_atom": 38, "magnetic_order": "none"}, "notes_on_the_results": {"notes": ["Another cut of this face gives 1.22 J/m²."]}, "run_times": {"this_property": ["The learned potential PET-OMat, first guess at the structure, which DFT may not use (5 atoms): 10 s on 4 vCPUs (AMD EPYC).", "The learned potential PET-OMat, screening and relaxations of candidate slabs, 5 runs (at most 128 atoms): from 48 s (1 face) to 2.9 min (12 faces) on 16 vCPUs (AMD EPYC), summing to 6.4 min.", "r²SCAN single point, 15 runs: from 17 s (40 atoms, 18 k-points, cell with vacuum) to 3.3 min (70 atoms, 64 k-points, cell with vacuum) on 16 vCPUs, summing to 14 min.", "r²SCAN single point, 16 runs: from 7 s (5 atoms, 198 k-points) to 1.8 min (5 atoms, 2,700 k-points) on 4 vCPUs, summing to 9.8 min.", "r²SCAN relaxation in a fixed cell, 4 runs (10 k-points, cell with vacuum): from 21 s (40 atoms, 5 steps) to 48 s (60 atoms, 7 steps) on 16 vCPUs, summing to 2.4 min.", "r²SCAN single point with band energies, 2 runs (60 atoms, 12 k-points, bands at 21 k-points, cell with vacuum): 56 to 78 s each on 16 vCPUs (AMD EPYC).", "r²SCAN single point with band energies, 2 runs (5 atoms, bands at 1 k-point): 4 s (108 k-points) and 7 s (64 k-points) on 4 vCPUs.", "HSE06 single point with band energies (5 atoms, 64 k-points, bands at 1 k-point): 9 s on 16 vCPUs (AMD EPYC).", "HSE06 single point, 2 runs (40 atoms, 8 k-points, cell with vacuum): 86 s to 2.4 min each on 16 vCPUs.", "Together these used 8.4 vCPU-hours.", "These runs were for 8 cuts of its faces together."]}}